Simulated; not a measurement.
{"formula": "PtP2O6", "space_group": "Pmna", "property": "Seebeck coefficient against doping and temperature", "of": {"carriers": "electrons"}, "method": {"name": "Boltzmann equation at a constant relaxation time, on HSE06's bands with spin–orbit coupling, as our own script fitted them to its levels and r²SCAN's", "program": "The DFT code and BoltzTraP2 26.3.1", "known_error": "In our only tests with gaps over 1 eV in r²SCAN, on three oxides and TiCoSb, whose gaps reach 2.2 eV, it fell short of all 14 measured coefficients, typically by a third. Our checks add no k-points between the lines that a note describes, so a value can occasionally be off by several times what they show, above all where many bands cross near an edge, as in a supercell."}, "notes": ["Each mass is that of one parabolic band with as many electrons and the same conductivity or Seebeck coefficient.", "The values without an axis are for grains of all orientations side by side.", "While one sign of carrier conducts, the coefficient depends on how the relaxation time changes with energy, and not on its length. The second set of values has scattering in proportion to the density of states, which in doped crystals missed measurements by more, nearly always falling short, and sometimes had the wrong sign.", "Doping only moves the Fermi level in the static crystal's bands, which is crude at 10²¹ per cm³. Phonon drag and polarons are left out, and whether the crystal can be so doped or so heated isn't calculated.", "The remaining notes are on the crystal's structure and ground state.", "In our tests on compounds of Rh, Ir, Pd, Pt or Au with oxygen or a halogen, the gap in r²SCAN was typically 30 to 50% narrower than HSE06's, which may itself be too wide.", "With spin–orbit coupling a gap in r²SCAN is usually too narrow, so it needn't be nearer the real one than the gap without."], "caution": "Some of these results are doubtful; see the notes after them.", "structure": {"cell": {"a": 12.47, "b": 4.584, "c": 4.286}, "sites": [["Pt", "2a", 0, 0, 0], ["P", "4f", 0.1723, 0.5, 0], ["O", "4g", 0.25, 0.3531, 0.25], ["O", "8i", 0.114, 0.264, 0.8277]], "relaxed_in": "r²SCAN", "starting_structure": "a guess, made by putting other elements into another crystal's structure, and relaxing or resizing it with learned potentials"}, "values": {"net_doping_per_cm3": [1e+18, 1e+19, 1e+20, 1e+21], "seebeck_coefficient_microvolt_per_K": {"300 K": [-697, -499, -302, -118], "600 K": [-766, -567, -369, -174], "900 K": [-795, -596, -398, -199]}, "seebeck_coefficient_with_scattering_by_density_of_states_microvolt_per_K": {"300 K": [-656, -457, -260, -78], "600 K": [-728, -530, -332, -140], "900 K": [-766, -568, -369, -172]}, "seebeck_coefficient_by_axis_microvolt_per_K": {"a": {"300 K": [-681, -483, -286, -97], "600 K": [-744, -545, -347, -151], "900 K": [-776, -578, -379, -181]}, "b": {"300 K": [-740, -541, -344, -156], "600 K": [-800, -602, -403, -204], "900 K": [-817, -619, -420, -218]}, "c": {"300 K": [-704, -505, -309, -128], "600 K": [-779, -580, -382, -188], "900 K": [-806, -607, -409, -210]}}, "conductivity_over_relaxation_time_1e18_per_ohm_m_s": {"300 K": [0.0076, 0.076, 0.75, 6.6], "600 K": [0.0057, 0.057, 0.57, 5.1], "900 K": [0.0044, 0.044, 0.44, 4.0]}, "conductivity_over_relaxation_time_by_axis_1e18_per_ohm_m_s": {"a": {"300 K": [0.015, 0.15, 1.5, 12], "600 K": [0.0099, 0.099, 0.97, 8.2], "900 K": [0.0069, 0.069, 0.68, 6.0]}, "b": {"300 K": [0.0055, 0.055, 0.56, 6.3], "600 K": [0.0058, 0.058, 0.58, 5.8], "900 K": [0.0051, 0.051, 0.51, 5.0]}, "c": {"300 K": [0.0018, 0.018, 0.18, 1.7], "600 K": [0.0015, 0.015, 0.15, 1.4], "900 K": [0.0012, 0.012, 0.12, 1.1]}}, "fermi_level_above_the_conduction_band_bottom_eV": {"300 K": [-0.15, -0.09, -0.03, 0.05], "600 K": [-0.36, -0.24, -0.12, 0.02], "900 K": [-0.58, -0.4, -0.22, -0.03]}, "conductivity_mass_in_electron_masses": {"300 K": [3.7, 3.7, 3.8, 4.2], "600 K": [4.9, 4.9, 5.0, 5.5], "900 K": [6.4, 6.4, 6.4, 7.0]}, "seebeck_mass_in_electron_masses": {"300 K": [4.8, 4.8, 4.8, 4.4], "600 K": [4.1, 4.1, 4.1, 3.8], "900 K": [3.4, 3.4, 3.4, 3.2]}, "highest_power_factor_over_relaxation_time_1e10_W_per_m_K2_s": {"300 K": 10, "600 K": 16, "900 K": 16}, "doping_at_that_power_factor_per_cm3": {"300 K": 5e+20, "600 K": 9e+20, "900 K": 1e+21}, "seebeck_coefficient_at_that_power_factor_microvolt_per_K": {"300 K": -167, "600 K": -184, "900 K": -199}, "gap_of_these_bands_eV": 4.21}, "ground_state": {"method": "r²SCAN", "program": "dft", "energy_above_hull_meV_per_atom": 0, "magnetic_order": "none"}, "notes_on_the_results": {"notes": ["The bands are r²SCAN's, corrected by a fit to HSE06's own levels at 38 k-points. Near the edges the fit misses a point that is left out of it by about 2 meV, on average.", "The bands have a gap of 4.21 eV, against a gap of 2.68 eV in r²SCAN with spin–orbit coupling.", "The sums count the calculated bands' states within 1.2 eV of the band edges, with BoltzTraP2's limit on the Fermi function's argument (fd._FD_XMAX) set to 60. For the second set, our script finds the mean squared velocity at each energy in bins of 0.005 meV, on up to eight randomly shifted k-meshes.", "BoltzTraP2 interpolated the bands from 567 k-points that symmetry leaves distinct, and misses further points near the edges by about 1 meV. The crystal's lattice planes lie up to 12.5 Å apart, so each k-point near a band edge was put on a line of 16 across the zone, at right angles to those planes. As a check, the sums were repeated with lines of half as many, and with a Fourier series that is smoother from one line to the next, each time with other random shifts. That changes the given tables of Seebeck coefficients and conductivities by 5% or less, with a coefficient's size taken as at least 86 μV/K and at most 500.", "The highest power factor is sought among the dopings of 10¹⁷ to 10²¹ per cm³ that give the coefficient the carriers' own sign, and leave the Fermi level within 0.5 eV of the gap. At 900 K it is still rising at one of those limits."]}, "run_times": {"this_property": ["r²SCAN+SOC single point with band energies, 4 runs (18 atoms, 40 k-points): from 11 s (bands at 44 k-points) to 29 s (bands at 81 k-points) on 16 vCPUs (AMD EPYC), summing to 79 s.", "Gaussian-process model of a hybrid's correction to the bands, 3 runs: 1 s each on 4 vCPUs (AMD EPYC), summing to 3 s.", "HSE06+SOC single point with band energies, 2 runs (18 atoms, 18 k-points, light settings): 68 s (bands at 12 k-points) and 82 s (bands at 18 k-points) on 16 vCPUs (AMD EPYC).", "r²SCAN+SOC single point with band energies, 4 runs (18 atoms, 40 k-points): from 27 s (bands at 116 k-points) to 48 s (bands at 115 k-points) on 16 vCPUs (Intel Xeon), summing to 2.4 min.", "BoltzTraP2, band interpolation and Boltzmann transport, 3 runs (18 atoms, 8 bands): from 9 s (315 irreducible k-points) to 17 s (567 irreducible k-points) on 4 vCPUs (AMD EPYC), summing to 41 s.", "Together these used 1.7 vCPU-hours."]}}